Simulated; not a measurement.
{"formula": "Mg16ZnAl12", "space_group": "I-43m", "property": "orbital make-up of the electronic states", "method": {"name": "r²SCAN, with Löwdin's projections of the states", "program": "our DFT code", "known_error": "In our tests on 61 crystals, our DFT code and VASP agreed within 0.05 eV on a centre and 1 point on a share nine times in ten, but another choice of orbitals often changes a share by 10 to 60% of itself, and typically moves a centre by 0.1 eV, or by 0.3 for an early metal's d and 0.7 for a metal's p."}, "notes": ["Our DFT code projects the states on free atoms' orbitals, made orthogonal by Löwdin's method, and our own script averages over energy, so counts and shares are approximate.", "A shell's centre is the mean energy of the middle 80% of its filled states, over all its element's atoms, and its marks are the means around their 10% and 90% points. Its count includes its share of the bonds, so a formally empty shell has one too.", "In our tests against measurement (in arXiv:1505.05245 and arXiv:2007.11150), r²SCAN put the d states of Zn and Cd 1.6 to 3.2 eV too high.", "Energies are from the Fermi level, and states are counted down to −17 eV. A shell may have gaps between its marks, so its centre is a mean and needn't be a level. Weight in a distant band can pull a mark far out, and the centre too.", "Densities of states are of both spins, and are converged to about 5%, except beside narrow peaks and in dips. Those at the Fermi level are averaged over about 0.1 eV, so beside a steep edge they take in its tail."], "caution": "Some of these results are doubtful; see the notes after them.", "structure": {"cell": {"a": 10.442}, "sites": [["Mg", "8c", 0.1658, 0.1658, 0.1658], ["Mg", "24g", 0.1431, 0.1431, 0.4566], ["Zn", "2a", 0, 0, 0], ["Al", "24g", 0.0913, 0.0913, 0.723]], "relaxed_in": "r²SCAN", "starting_structure": "a calculated one from the Materials Project"}, "values": {"filled_shells": {"Zn 3d": {"electrons_per_atom": 10.0, "centre_eV": -7.53, "lower_mark_eV": -7.6, "upper_mark_eV": -7.3}, "Al 3p": {"electrons_per_atom": 3.0, "centre_eV": -3.24, "lower_mark_eV": -6.6, "upper_mark_eV": -0.8}}, "states_at_the_fermi_level_per_eV_per_atom": 0.29, "mean_states_per_eV_per_atom_in_ranges_from_the_fermi_level": {"−1.5 to 0 eV": 0.34, "−0.3 to 0 eV": 0.31, "0 to 0.3 eV": 0.34, "0 to 1.5 eV": 0.41}, "shares_at_the_fermi_level_percent": {"Al 3p": 44, "the rest": 56}, "states_at_the_fermi_level_per_eV_per_atom_of_its_element": {"Zn 3d": 0.005, "Al 3p": 0.31}}, "ground_state": {"method": "r²SCAN", "program": "our DFT code", "energy_above_hull_meV_per_atom": 31, "magnetic_order": "none"}, "notes_on_the_results": {"notes": ["Within 1.5 eV of the Fermi level the density of states, per eV and atom and averaged over about 0.1 eV, is highest (0.47) at +0.50 eV. Within 1.5 eV of the Fermi level it is lowest (0.24) at −0.55 eV.", "The rest of the states lies in shells that aren't named, such as most elements' outer s, or in no orbital, as between the atoms. At the Fermi level it is so large that the named shells are a poor description. Most metals' empty p shells aren't projected on, so their neighbours' counts and shares take in part of that weight.", "The remaining notes are on the crystal's structure and ground state.", "Another structure of this formula, one from the Materials Project in space group Cm, lies 23 meV per atom below the crystal."]}, "run_times": {"this_property": ["Our DFT code, r²SCAN single point with density of states (29 atoms, 5×5×5 k-mesh, 9×9×9 k-mesh for the density of states): 42 s on 16 vCPUs (Intel Xeon)."]}}